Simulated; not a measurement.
{"formula": "InRh5S8", "space_group": "F-43m", "property": "electric field gradients and quadrupole couplings", "method": {"name": "r²SCAN", "program": "dft", "known_error": "In our tests on 74 crystals, none a known magnet or with a U, 83 quadrupole couplings lay typically 10% from the measured ones, but small ones can be far off, and in four salts with nearly degenerate d orbitals Fe's Mössbauer splittings were mostly 1.6 to 3 times too large."}, "notes": ["The gradients are for atoms at rest. Vzz is the tensor's principal value of largest size. A coupling is the size of eQVzz/h, for the isotope's tabulated quadrupole moment Q (Stone, IAEA, INDC(NDS)-0833, 2021). A site's number counts its element's sites in the structure's order.", "Spin–orbit coupling is left out, which can move the gradients at and beside In. In our tests it moved some heavy elements' by next to nothing, and Bi's in Bi₂Se₃ by over half.", "The remaining notes are on the crystal's structure and ground state.", "r²SCAN can give a metal moments that are too large, or that the real one lacks, and can choose the wrong order."], "caution": "Some of these results are doubtful; see the notes after them.", "values": {"sites": {"In": {"Vzz_1e21_V_per_m2": 1.56, "asymmetry": 0.47, "isotope": "115In", "quadrupole_coupling_size_MHz": 29.1, "highest_NQR_line_MHz": 4.76}, "Rh1": {"Vzz_1e21_V_per_m2": 8.35, "asymmetry": 0.63}, "Rh2": {"Vzz_1e21_V_per_m2": -3.99, "asymmetry": 0.4}, "S1": {"Vzz_1e21_V_per_m2": 2.11, "asymmetry": 0.29, "Vzz_axis": "towards a neighbouring Rh", "isotope": "33S", "quadrupole_coupling_size_MHz": 3.54, "highest_NQR_line_MHz": 1.8}, "S2": {"Vzz_1e21_V_per_m2": 4.22, "asymmetry": 0.32, "Vzz_axis": "along ⟨111⟩ (towards a neighbouring In)", "isotope": "33S", "quadrupole_coupling_size_MHz": 7.08, "highest_NQR_line_MHz": 3.6}}}, "structure": {"cell": {"a": 10.049}, "sites": [["In", "4a", 0, 0, 0], ["Rh", "4c", 0.25, 0.25, 0.25], ["Rh", "16e", 0.6226, 0.6226, 0.6226], ["S", "16e", 0.3865, 0.3865, 0.3865], ["S", "16e", 0.8586, 0.8586, 0.8586]], "relaxed_in": "r²SCAN", "starting_structure": "a calculated one from the Alexandria database"}, "ground_state": {"method": "r²SCAN", "program": "dft", "energy_above_hull_meV_per_atom": 57, "magnetic_order": "ferromagnetic"}, "notes_on_the_results": {"notes": ["By Löwdin's projections, S1's p orbital along the axis of Vzz holds 1.45 electrons, and the two across it 1.49 each on average; S2's p orbital along the axis of Vzz holds 1.42 electrons, and the two across it 1.53 each on average. These counts move charge from anions to cations, so they compare only between sites with like neighbours, and to about 0.03 electron. In our tests an imbalance of under 0.2 electron followed the gradient poorly.", "At In, Rh1 and Rh2, a coarser mesh of k-points may change the gradient by up to a quarter, or by 0.04 × 10²¹ V/m² where it is small.", "The gradients are those of the magnetic state, whose order, uneven filling of the orbitals or slight distortion can give a site a gradient or an asymmetry that the structure's symmetry forbids. Where it makes a site's atoms differ, the largest is given. Vzz runs from +0.86 to +2.11 at S1 and from −3.99 to −3.77 at Rh2. An NQR line leaves out the hyperfine field of that order, which would split it.", "The remaining notes are on the crystal's structure and ground state.", "A distortion to a lower symmetry strains the crystal by up to 1.9% and shifts atoms by up to 0.08 Å, which is averaged out in the structure that is given.", "The ground state's bands, in r²SCAN, touch or overlap only slightly, and that functional can close a real gap.", "The ground state leaves out spin–orbit coupling, which is strong on Rh, and can change or remove the moments, and with them the order and any gap."]}, "run_times": {"this_property": ["r²SCAN single point with electric field gradients, 2 runs (14 atoms, spin-polarised): 59 s (7×7×7 k-mesh) and 1.8 min (9×9×9 k-mesh) on 16 vCPUs (AMD EPYC).", "r²SCAN single point (14 atoms, 432 k-points, spin-polarised): 1.7 min on 16 vCPUs (AMD EPYC).", "Together these used 73 vCPU-minutes."]}}